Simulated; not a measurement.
{"formula": "SrCuCrTe3", "space_group": "P2_1/m", "property": "altermagnetism and spin splitting", "method": {"name": "r²SCAN+rVV10", "program": "dft", "known_error": "Its classing of a given order agreed with a second analysis for all 137 antiferromagnets in our tests, so it is as sure as the calculated order and structure."}, "notes": ["These values belong to the calculated collinear order, which may well not be the real one, and another order would have others.", "The values leave out spin–orbit coupling.", "The remaining notes are on the crystal's structure and ground state.", "The ground state's band edges weren't searched for again with spin–orbit coupling, so its gap with that may be too wide. The ground state's two gaps alone don't show whether spin–orbit coupling has inverted the bands.", "r²SCAN+rVV10 can choose the wrong magnetic order, or give one to a crystal that really has none."], "caution": "The crystal's structure or ground state is in some doubt; see the notes after the results.", "values": {"is_altermagnet": false, "largest_spin_moment_within_a_sphere_μB": 3.19}, "structure": {"cell": {"a": 8.383, "b": 4.172, "c": 9.373, "beta": 103.9}, "sites": [["Sr", "2e", 0.1892, 0.25, 0.2595], ["Cu", "2e", 0.0667, 0.25, 0.5746], ["Cr", "2e", 0.6668, 0.25, 0.1537], ["Te", "2e", 0.1199, 0.25, 0.869], ["Te", "2e", 0.5535, 0.25, 0.8537], ["Te", "2e", 0.748, 0.25, 0.4582]], "relaxed_in": "r²SCAN+rVV10", "starting_structure": "a calculated one from the Open Quantum Materials Database"}, "ground_state": {"method": "r²SCAN+rVV10", "program": "dft", "energy_above_hull_meV_per_atom": 61, "magnetic_order": "antiferromagnetic"}, "notes_on_the_results": {"notes": ["In the calculated order, spins are parallel out to 4.17 Å, and opposed in half of the Cr–Cr pairs at 7.18 Å and in all at 7.76 Å. The real crystal's pattern can be another.", "It isn't an altermagnet, since a translation takes one spin's atoms to the other's, which makes the two spins' bands the same at every k-point. None of the orders that were searched is one.", "The remaining notes are on the crystal's structure and ground state.", "Calculated moments can open a gap as narrow as this crystal's in one that is really a metal, as r²SCAN's do in TaSe₂, though a real gap may also be wider."]}}